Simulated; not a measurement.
{"formula": "BaGa2Ge2O8", "space_group": "C2/c", "property": "orbital make-up of the electronic states", "method": {"name": "r²SCAN, with Löwdin's projections of the states", "program": "our DFT code", "known_error": "In our tests on 61 crystals, our DFT code and VASP agreed within 0.05 eV on a centre and 1 point on a share nine times in ten, but another choice of orbitals often changes a share by 10 to 60% of itself, and typically moves a centre by 0.1 eV, or by 0.3 for an early metal's d and 0.7 for a metal's p."}, "notes": ["Our DFT code projects the states on free atoms' orbitals, made orthogonal by Löwdin's method, and our own script averages over energy, so counts and shares are approximate.", "A shell's centre is the mean energy of the middle 80% of its filled states, over all its element's atoms, and its marks are the means around their 10% and 90% points. Its count includes its share of the bonds, so a formally empty shell has one too.", "What a shell has below the lowest energy that is counted, as in the 2s bands of N, O and F, is left out, so its count can be short.", "Energies are from the valence-band top, and states are counted down to −12 eV, or −17 for Ba 5p, Ga 4s and Ge 4s. A shell may have gaps between its marks, so its centre is a mean and needn't be a level. Weight in a distant band can pull a mark far out, and the centre too.", "The shares of the highest filled and the lowest empty state are means over any states that are degenerate with them. Those within 0.3 eV can differ, since a flatter band nearby can outweigh that state.", "The empty d shell of Ba is projected on for the shares, and not for the counts.", "The d shell of Ba is wide enough to take in part of the neighbours' states, so its weight in the filled states can be too high.", "These states are calculated without spin–orbit coupling, which would split Ba 5p.", "The remaining notes are on the crystal's structure and ground state.", "A real form can lie above another if it is made at high pressure or temperature. DFT can also misrank two forms, as r²SCAN puts rutile above anatase, and hcp Co above bcc.", "The gap in r²SCAN is typically 20 to 30% too narrow, by our tests."], "caution": "Some of these results are doubtful; see the notes after them.", "values": {"filled_shells": {"Ba 5p": {"electrons_per_atom": 5.9, "centre_eV": -9.8, "lower_mark_eV": -9.9, "upper_mark_eV": -9.3}, "Ga 4s": {"electrons_per_atom": 0.5, "centre_eV": -5.37, "lower_mark_eV": -7.3, "upper_mark_eV": -2.7}, "Ga 4p": {"electrons_per_atom": 0.8, "centre_eV": -2.82, "lower_mark_eV": -5.2, "upper_mark_eV": -1.2}, "Ge 4s": {"electrons_per_atom": 0.5, "centre_eV": -6.48, "lower_mark_eV": -8.7, "upper_mark_eV": -4.2}, "Ge 4p": {"electrons_per_atom": 1.0, "centre_eV": -3.24, "lower_mark_eV": -4.8, "upper_mark_eV": -1.6}, "O 2p": {"electrons_per_atom": 5.0, "centre_eV": -1.64, "lower_mark_eV": -4.9, "upper_mark_eV": -0.2}}, "shares_within_0.3_eV_of_the_valence_band_top_percent": {"O 2p": 97, "Ba 5d": 1, "the rest": 2}, "shares_within_0.3_eV_of_the_conduction_band_bottom_percent": {"Ga 4s": 17, "Ge 4s": 13, "O 2p": 11, "Ga 4p": 2, "Ge 4p": 1, "the rest": 56}, "shares_of_the_highest_filled_state_percent": {"O 2p": 98, "the rest": 1}, "shares_of_the_lowest_empty_state_percent": {"Ga 4s": 17, "Ge 4s": 13, "O 2p": 8, "Ga 4p": 1, "the rest": 61}}, "structure": {"cell": {"a": 13.833, "b": 13.563, "c": 8.93, "beta": 101.08}, "sites": [["Ba", "8f", 0.1839, 0.2497, 0.2089], ["Ga", "8f", 0.0762, 0.1275, 0.5257], ["Ga", "8f", 0.134, 0.4319, 0.8858], ["Ge", "8f", 0.0769, 0.3651, 0.5183], ["Ge", "8f", 0.1419, 0.0706, 0.8964], ["O", "8f", 0.0501, 0.3714, 0.9937], ["O", "8f", 0.0572, 0.1218, 0.9974], ["O", "8f", 0.1043, 0.2486, 0.4527], ["O", "8f", 0.1203, 0.4357, 0.381], ["O", "8f", 0.1305, 0.0565, 0.3876], ["O", "8f", 0.1455, 0.3784, 0.7024], ["O", "8f", 0.146, 0.1237, 0.7202], ["O", "8f", 0.2487, 0.3792, 0.9973]], "relaxed_in": "r²SCAN", "starting_structure": "a measured one from the Crystallography Open Database"}, "ground_state": {"method": "r²SCAN", "program": "our DFT code", "energy_above_hull_meV_per_atom": 16, "magnetic_order": "none"}, "notes_on_the_results": {"notes": ["The highest energy at which Ba 5p holds most of the states is −9.71 eV, and the next band begins 1.90 eV above that.", "The rest of the states lies in shells that aren't named, such as most elements' outer s, or in no orbital, as between the atoms. At the conduction-band bottom it is so large that the named shells are a poor description. Most metals' empty p shells aren't projected on, so their neighbours' counts and shares take in part of that weight.", "The remaining notes are on the crystal's structure and ground state.", "The crystal lies 16 meV per atom above another structure of this formula, a measured one (COD 2106905) in space group P2_1/c."]}, "run_times": {"this_property": ["Our DFT code, r²SCAN single point with density of states, 2 runs (52 atoms, 3×3×3 k-mesh, 252-point k-mesh for the density of states): 2.9 to 3.4 min each on 16 vCPUs (AMD EPYC).", "Of these, the runs added for the analysis of the shells (methods run: r²SCAN) used 47 vCPU-minutes.", "Of these, the runs added for the analysis of the band edges (methods run: r²SCAN) used 54 vCPU-minutes.", "A calculation may also rest on runs that weren't added for it."]}}